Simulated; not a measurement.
{"material": "amorphous SiO₂/largely crystalline HfO₂ with an oxide layer of 75% Sn and 25% Mo", "family": "dipole layers between amorphous silica and largely crystalline hafnia", "design": {"dopant": "Sn", "codopant": "Mo", "share": 25}, "added_cations_1e14_per_cm2": {"Mo": 1.81, "Sn": 5.44}, "method": "Learned potentials made this structure. NEP89 quenched the two films, and PET-MAD relaxed them, and then, with every mass set to 25 u, melted the middle of the stack at 5000 K, held it at 3200 K for 4.5 ps, cooled it to 1400 K in 9 ps and then to 100 K, and relaxed it. r²SCAN at 500 eV (PAW, Γ point, dipole correction) then relaxed it for up to 12 steps, towards 0.12 eV/Å. Atoms tagged 0 stayed where the potentials put them, and those tagged 2 moved as one body. The undoped stacks' and crystalline oxides' values were calculated beforehand in the DFT code, with the same PAW files. A threshold shift is the vacuum step of a blank, which is the same stack with a layer of HfO₂, less this stack's.", "check_against_measurements": "This method missed its check: for six elements, differences between mean shifts were 0.32 V off, where 0.25 was allowed and predicting no change gives 0.44. That supports a large change's direction, and not its size. The other quantities are unchecked. No measured shift was compared for Mo. No measured shift was compared for Sn.", "limits": "There is no silicon channel, gate metal or fixed charge, and the layer was put at the interface by hand. The potentials have no explicit long-range electrostatics. PET-MAD's energies favour large dipoles more than r²SCAN's do, so it probably exaggerates differences between layers. The slab's free faces can set its gap. The melt's height is fixed by an assumed volume for each oxide, which the added thickness mostly repeats.", "note": "This is one small glass. Its step scatters from glass to glass by 0.6 to 1.2 V, depending on the layer, so only the mean of many is a prediction. A state's shares are as the DFT code divides it among the atoms, and another division would give other shares.", "zero_of_the_shifts": "The blank only adds HfO₂ to HfO₂, which should shift nothing, yet its vacuum step lies 0.26 ± 0.05 V from that of the stack with no layer, for an unknown cause. So the zero of these shifts is unsure by about that much, and those from the blank were mostly more negative than the measured ones. This layer's mean shift is negative from the blank and positive from the stack with no layer, so the calculation doesn't show which way it moves a threshold.", "threshold_shift_of_all_cells_V": {"mean": -0.128, "standard_error": 0.074, "cells": 120, "mean_from_the_stack_with_no_layer": 0.146}, "r2SCAN": {"vacuum_step_hafnia_less_silica_eV": -0.436, "slab_gap_eV": 1.553, "highest_filled_state_shares": {"O": 0.94, "Si": 0.0, "Hf": 0.05, "Sn": 0.0, "Mo": 0.0}, "lowest_empty_state_shares": {"O": 0.41, "Si": 0.01, "Hf": 0.02, "Sn": 0.05, "Mo": 0.52}, "threshold_shift_V": -0.992, "largest_force_left_eV_per_angstrom": 0.087, "dopants": {"Mo": {"effective_coordination_number": 4.24, "oxygen_bond_angstrom": 1.799, "share_of_its_oxygens_on_Si": 0.22, "share_of_its_oxygens_on_Hf": 0.33}, "Sn": {"effective_coordination_number": 4.97, "oxygen_bond_angstrom": 2.035, "share_of_its_oxygens_on_Si": 0.17, "share_of_its_oxygens_on_Hf": 0.58}}, "Si_O_Si_bridges": 45, "oxygens_on_one_Si": 6, "O_O_bonds": 0}, "structure_from_the_learned_potentials": {"cell_angstrom": [10.5, 10.5, 30.0], "elements": "O Si Si Si O O O Si O O O Si Si O Si O Si Si Si O Si O O Si O O O Si Si O O O O O Si O O Si O O Si O O O O Si O O Si O O O O Si O Si O O O Si Si O O Si O O O O O O O O O O O O O O O Hf O O O Hf O O O Hf O O Hf O Hf O O O O Hf O O O Hf O O Hf O O Hf Hf Hf O O O Hf O Hf O O O O O Hf Hf Hf Hf O O O Hf Hf O O Hf O O O Hf Hf Hf O Hf O O O O O O Sn O O O O O O Sn O O Sn O Mo O O Sn O O Sn Mo O Sn O", "tags": "00111100000110111001000110100110001110100111110011010100111110001101111012212111111212121221211121122221122121122121221212122111122212221121222111111111111111111111111111", "positions_angstrom": [[3.377, 3.662, 6.071], [4.443, 4.417, 7.055], [6.918, 6.304, 9.224], [3.506, 0.833, 12.46], [7.116, 6.473, 12.835], [1.252, 5.967, 11.69], [4.053, 10.207, 8.519], [3.452, 9.07, 7.516], [10.32, 10.194, 5.884], [0.429, 7.787, 7.167], [9.6, 4.135, 7.382], [4.919, 8.753, 12.562], [4.839, 10.319, 9.991], [0.727, 4.237, 5.427], [5.491, 3.1, 12.743], [3.876, 0.798, 10.875], [0.534, 7.388, 11.514], [1.226, 7.245, 8.516], [0.24, 4.218, 8.501], [2.682, 4.825, 13.441], [5.361, 7.169, 6.999], [0.87, 9.965, 8.339], [9.397, 2.346, 5.393], [8.27, 6.304, 11.768], [0.798, 1.272, 10.182], [4.699, 8.564, 6.612], [8.018, 2.361, 10.438], [9.644, 3.925, 5.795], [10.428, 0.563, 9.014], [3.779, 9.845, 13.051], [9.025, 0.041, 9.661], [4.219, 6.012, 6.932], [7.773, 5.666, 8.026], [6.551, 6.678, 6.007], [1.023, 2.03, 11.586], [5.189, 3.165, 11.123], [10.152, 3.792, 9.907], [0.819, 9.331, 6.839], [6.949, 2.579, 13.177], [2.749, 7.837, 8.354], [1.814, 3.294, 6.274], [7.889, 6.931, 10.321], [1.875, 1.086, 12.611], [6.213, 9.096, 13.478], [5.313, 4.612, 13.346], [2.376, 4.848, 11.832], [6.019, 4.172, 6.662], [0.948, 5.666, 8.612], [7.818, 0.728, 10.536], [6.364, 0.4, 9.858], [9.992, 1.498, 7.761], [9.565, 7.186, 12.15], [1.41, 1.772, 5.863], [4.71, 4.315, 10.082], [2.364, 9.515, 6.388], [7.235, 5.285, 6.517], [5.881, 6.673, 15.094], [1.904, 3.367, 11.4], [0.655, 7.814, 9.965], [9.112, 3.356, 11.063], [5.696, 6.178, 13.575], [4.112, 3.984, 8.579], [5.928, 7.349, 8.527], [10.37, 1.303, 6.179], [6.053, 5.175, 9.942], [10.035, 2.492, 12.155], [1.483, 3.366, 7.871], [2.024, 9.531, 15.279], [5.02, 8.978, 10.935], [8.568, 4.71, 11.698], [3.59, 5.207, 10.853], [8.346, 4.826, 5.4], [5.04, 1.053, 17.242], [3.323, 5.306, 22.789], [10.322, 0.055, 22.786], [4.901, 8.822, 16.68], [6.822, 7.834, 22.599], [5.007, 6.678, 20.944], [1.639, 6.735, 20.813], [3.248, 8.113, 20.504], [1.84, 4.188, 20.171], [10.412, 0.745, 18.568], [3.232, 9.616, 18.661], [10.323, 3.832, 24.175], [0.362, 4.678, 14.712], [8.571, 2.539, 24.546], [1.422, 9.188, 20.434], [1.573, 1.169, 23.069], [2.856, 6.324, 15.731], [5.072, 7.791, 24.554], [3.323, 3.831, 24.171], [6.679, 4.131, 18.802], [5.074, 1.168, 23.069], [9.983, 0.07, 14.172], [6.878, 9.535, 18.986], [8.328, 1.317, 20.906], [3.321, 2.58, 22.585], [6.875, 8.09, 20.504], [5.125, 1.38, 20.598], [1.576, 4.979, 24.605], [3.323, 0.053, 22.783], [8.573, 6.424, 23.086], [1.572, 2.538, 24.539], [7.268, 1.497, 18.575], [1.743, 5.593, 18.861], [8.573, 10.235, 24.603], [10.324, 5.308, 22.793], [9.701, 7.546, 17.093], [10.322, 9.088, 24.181], [10.242, 7.87, 20.461], [3.008, 1.854, 18.678], [5.073, 2.537, 24.541], [10.315, 2.584, 22.588], [8.439, 5.202, 19.281], [5.073, 4.978, 24.604], [9.721, 4.027, 16.544], [10.314, 7.835, 22.6], [8.57, 7.792, 24.561], [4.337, 2.011, 13.221], [6.821, 2.582, 22.586], [9.56, 8.719, 18.688], [8.572, 1.172, 23.071], [6.924, 2.774, 20.432], [5.075, 6.42, 23.082], [6.824, 3.831, 24.174], [3.714, 4.438, 18.275], [6.845, 6.664, 19.04], [5.015, 3.957, 20.695], [5.179, 0.073, 19.064], [3.323, 9.087, 24.178], [6.825, 5.307, 22.791], [1.574, 10.234, 24.6], [8.673, 0.094, 19.371], [5.072, 10.234, 24.6], [1.57, 7.792, 24.553], [8.575, 4.98, 24.607], [5.206, 5.427, 19.32], [3.245, 2.905, 20.517], [6.823, 9.086, 24.18], [10.275, 6.274, 19.014], [1.573, 6.421, 23.083], [6.824, 0.054, 22.786], [3.32, 7.832, 22.597], [8.146, 8.45, 16.304], [4.984, 9.154, 20.574], [8.558, 6.69, 20.922], [1.139, 4.698, 17.07], [1.647, 0.36, 19.298], [5.702, 3.378, 16.21], [1.912, 1.378, 20.959], [1.286, 7.658, 17.451], [8.033, 0.258, 12.07], [10.438, 7.919, 15.036], [8.841, 5.735, 16.852], [4.039, 2.812, 17.149], [2.766, 3.217, 15.644], [8.612, 2.46, 15.569], [8.15, 1.138, 13.846], [3.485, 6.907, 18.779], [2.061, 4.822, 15.194], [9.359, 3.607, 18.34], [4.578, 7.176, 12.843], [6.897, 1.875, 16.626], [8.279, 4.098, 20.846], [8.627, 9.206, 20.888], [3.108, 8.16, 17.007], [0.684, 9.236, 14.2], [1.157, 8.551, 12.527], [6.437, 8.604, 15.41], [7.052, 0.312, 15.327]]}, "structure_after_r2SCAN": {"cell_angstrom": [10.5, 10.5, 30.0], "elements": "O Si Si Si O O O Si O O O Si Si O Si O Si Si Si O Si O O Si O O O Si Si O O O O O Si O O Si O O Si O O O O Si O O Si O O O O Si O Si O O O Si Si O O Si O O O O O O O O O O O O O O O Hf O O O Hf O O O Hf O O Hf O Hf O O O O Hf O O O Hf O O Hf O O Hf Hf Hf O O O Hf O Hf O O O O O Hf Hf Hf Hf O O O Hf Hf O O Hf O O O Hf Hf Hf O Hf O O O O O O Sn O O O O O O Sn O O Sn O Mo O O Sn O O Sn Mo O Sn O", "tags": "00111100000110111001000110100110001110100111110011010100111110001101111012212111111212121221211121122221122121122121221212122111122212221121222111111111111111111111111111", "positions_angstrom": [[3.377, 3.662, 6.071], [4.443, 4.417, 7.055], [6.904, 6.29, 9.222], [3.403, 0.789, 12.414], [7.056, 6.473, 12.862], [1.211, 5.977, 11.618], [4.053, 10.207, 8.519], [3.452, 9.07, 7.516], [10.32, 10.194, 5.884], [0.429, 7.787, 7.167], [9.6, 4.135, 7.382], [4.822, 8.725, 12.482], [4.822, 10.327, 9.973], [0.727, 4.237, 5.427], [5.346, 3.047, 12.702], [3.831, 0.774, 10.848], [0.462, 7.381, 11.467], [1.226, 7.245, 8.516], [0.24, 4.218, 8.501], [2.653, 4.749, 13.292], [5.361, 7.169, 6.999], [0.87, 9.965, 8.339], [9.397, 2.346, 5.393], [8.201, 6.28, 11.787], [0.791, 1.286, 10.149], [4.699, 8.564, 6.612], [8.011, 2.332, 10.433], [9.644, 3.925, 5.795], [10.428, 0.563, 9.014], [3.656, 9.786, 12.982], [9.021, 0.028, 9.64], [4.219, 6.012, 6.932], [7.773, 5.666, 8.026], [6.551, 6.678, 6.007], [0.996, 2.065, 11.536], [5.048, 3.146, 11.083], [10.09, 3.835, 9.891], [0.819, 9.331, 6.839], [6.768, 2.391, 13.009], [2.749, 7.837, 8.354], [1.814, 3.294, 6.274], [7.844, 6.918, 10.339], [1.79, 1.082, 12.559], [6.094, 9.094, 13.417], [5.277, 4.581, 13.251], [2.34, 4.856, 11.706], [6.019, 4.172, 6.662], [0.948, 5.666, 8.612], [7.805, 0.705, 10.508], [6.343, 0.403, 9.842], [9.992, 1.498, 7.761], [9.516, 7.148, 12.134], [1.41, 1.772, 5.863], [4.68, 4.333, 10.065], [2.364, 9.515, 6.388], [7.235, 5.285, 6.517], [5.631, 6.651, 15.028], [1.89, 3.375, 11.25], [0.593, 7.826, 9.927], [9.076, 3.358, 11.055], [5.588, 6.149, 13.505], [4.112, 3.984, 8.579], [5.928, 7.349, 8.527], [10.37, 1.303, 6.179], [6.053, 5.146, 9.937], [10.037, 2.53, 12.117], [1.483, 3.366, 7.871], [1.831, 9.374, 15.275], [4.978, 8.967, 10.874], [8.484, 4.685, 11.714], [3.557, 5.275, 10.759], [8.346, 4.826, 5.4], [4.641, 0.939, 17.062], [2.87, 4.856, 22.397], [9.869, -0.395, 22.394], [4.573, 8.707, 16.595], [6.368, 7.384, 22.206], [4.594, 6.233, 20.545], [1.216, 6.372, 20.415], [2.802, 7.798, 20.174], [1.558, 3.869, 19.79], [9.942, 0.345, 18.128], [2.799, 9.343, 18.338], [9.87, 3.382, 23.782], [0.138, 4.693, 14.286], [8.118, 2.089, 24.154], [0.968, 8.829, 20.045], [1.119, 0.719, 22.676], [2.547, 6.218, 15.486], [4.618, 7.341, 24.162], [2.87, 3.381, 23.779], [6.268, 3.616, 18.235], [4.621, 0.718, 22.676], [9.774, -0.056, 14.183], [6.504, 9.08, 18.576], [7.886, 0.885, 20.55], [2.868, 2.13, 22.193], [6.453, 7.647, 20.125], [4.633, 0.948, 20.169], [1.123, 4.529, 24.213], [2.869, -0.397, 22.391], [8.119, 5.974, 22.694], [1.118, 2.088, 24.147], [6.878, 1.084, 18.285], [1.382, 5.302, 18.522], [8.12, 9.785, 24.21], [9.87, 4.858, 22.401], [9.399, 7.241, 16.766], [9.868, 8.638, 23.789], [9.814, 7.458, 20.112], [2.365, 1.617, 18.221], [4.619, 2.087, 24.148], [9.862, 2.134, 22.195], [8.024, 4.806, 18.86], [4.62, 4.528, 24.212], [9.401, 3.835, 16.099], [9.86, 7.385, 22.208], [8.117, 7.342, 24.168], [4.181, 1.982, 13.185], [6.368, 2.132, 22.194], [9.153, 8.329, 18.377], [8.119, 0.722, 22.679], [6.473, 2.314, 20.052], [4.622, 5.97, 22.69], [6.371, 3.381, 23.782], [3.284, 4.232, 17.725], [6.423, 6.212, 18.62], [4.598, 3.518, 20.186], [4.807, -0.38, 18.62], [2.869, 8.637, 23.786], [6.371, 4.857, 22.398], [1.12, 9.784, 24.207], [8.25, -0.334, 19.014], [4.618, 9.784, 24.208], [1.117, 7.342, 24.16], [8.121, 4.53, 24.214], [4.772, 5.036, 18.891], [2.82, 2.451, 20.141], [6.37, 8.636, 23.788], [9.859, 5.882, 18.632], [1.12, 5.971, 22.69], [6.37, -0.396, 22.394], [2.867, 7.382, 22.205], [7.992, 8.337, 15.944], [4.589, 8.729, 20.167], [8.12, 6.256, 20.515], [0.766, 4.523, 16.695], [1.168, 0.014, 18.883], [5.128, 3.116, 15.711], [1.444, 0.977, 20.561], [0.924, 7.382, 17.234], [8.013, 0.151, 12.019], [10.262, 7.759, 14.804], [8.464, 5.49, 16.387], [3.49, 2.511, 16.731], [2.224, 2.952, 15.251], [8.213, 2.315, 15.32], [7.782, 0.891, 13.829], [3.121, 6.621, 18.441], [1.766, 4.693, 14.924], [8.98, 3.3, 17.843], [4.503, 7.143, 12.723], [6.481, 1.967, 16.541], [7.794, 3.685, 20.385], [8.173, 8.776, 20.541], [2.751, 7.914, 16.735], [0.497, 9.157, 14.129], [1.056, 8.578, 12.45], [6.17, 8.576, 15.374], [6.683, 0.22, 15.356]]}, "run_times": ["melt and quench of 2 cells with the learned potential PET-MAD, 64 runs (170 atoms): 3,435 to 5,877 s each on 4 vCPUs (AMD EPYC, Intel Xeon).", "r²SCAN relaxation, 128 runs (170 atoms): 149 to 1,060 s each on 16 vCPUs (AMD EPYC, Intel Xeon).", "HSE06 single point, 3 runs (170 atoms): 478 to 799 s each on 16 vCPUs (AMD EPYC, Intel Xeon)."]}